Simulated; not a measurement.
{"formula": "SrCrSi4O10", "space_group": "P4/ncc", "property": "lattice thermal conductivity", "of": {"temperature_K": 600}, "method": {"name": "the phonons' Boltzmann equation with three-phonon, four-phonon and isotope scattering but none by spins, and wave-like tunnelling between branches, on forces from r²SCAN+U", "program": "The DFT code, phono3py 4.13 and FourPhonon 1.3, with our own scripts for the force constants", "known_error": "In our tests near 300 K, some in PBEsol, crystals that were too anharmonic for this method or had imaginary modes came out at 0.3 to 4 times the measured value."}, "notes": ["The forces are those of the antiferromagnetic state that was calculated, at 0 K. Heat that the spins carry is left out, and so is their scattering of phonons. That scattering would lower the lattice's part, above all where the spins are disordered. In our test at 300 K, MnF₂, MnO and MnTe, and NiO and Fe₂O₃ with a U, came out at 0.7 to 1.4 times their measured conductivities, but Cr₂O₃ at 3.4 times.", "An element's sites are numbered in the order in which the structure lists them.", "Wavevectors q are in the reciprocal axes of the conventional cell.", "The remaining notes are on the crystal's structure and ground state.", "In our tests on oxides, the gap in r²SCAN with a U missed measured ones by 0.5 eV on average, and was about as often too wide as too narrow.", "r²SCAN+U can choose the wrong magnetic order, or give one to a crystal that really has none."], "caution": "Some of these results are doubtful; see the notes after them.", "values": {"conductivity_W_per_m_K": null}, "structure": {"origin_choice": 2, "cell": {"a": 7.469, "c": 15.612}, "sites": [["Sr", "4b", 0.75, 0.25, 0], ["Cr", "4c", 0.25, 0.25, 0.0859], ["Si", "16g", 0.0089, 0.0731, 0.3494], ["O", "8f", 0.5365, 0.4635, 0.25], ["O", "16g", 0.0018, 0.2114, 0.8685], ["O", "16g", 0.0105, 0.1318, 0.0858]], "relaxed_in": "r²SCAN+U (U = 1 eV on Cr)", "starting_structure": "a measured one from the Crystallography Open Database"}, "ground_state": {"method": "r²SCAN+U", "program": "dft", "energy_above_hull_meV_per_atom": 3, "magnetic_order": "antiferromagnetic", "kind_of_order_is_decided_in_this_method": false}, "notes_on_the_results": {"notes": ["The conductivity isn't settled, since the calculation gives its phonons a mean width of 13.9% of their frequencies, which is too wide for the method, whose limit is 8%. That width may be the method's error, since the crystal has stiff bonds, with phonons up to 1278 cm⁻¹, and where such bonds swing, as in a molecular ion, this method can overstate four-phonon scattering. Without four-phonon scattering, whose calculated rates are unsure once they are so high, the mean width would be 5.3%. The fitted force constants give no imaginary phonon.", "The solution itself came to 1.39 W/(m K), as a mean over directions. That and the figures below may be far off, and count as no values. In our tests, crystals that were too anharmonic mostly came out at 0.4 to 0.9 times their measured conductivities, but CuI at 4 times. The force constants were fitted to the forces in 22 randomly displaced supercells, with Born charges found by perturbation theory with PBEsol+U, on the crystal as relaxed in that, with a U of 2.8 eV on Cr.", "By direction, the solution came to 1.59 W/(m K) in the plane of a and b, and 0.98 along c.", "The heat capacity is 2.62 MJ/(m³ K). In displacements as large as classical thermal motion's, the cubic forces are 19% of the harmonic ones. The strongest bonds set that figure, which says little of a loosely held atom. Over all the modes, most of which carry little heat, the phonons' widths are on average 13.9% of their frequencies, and would be 5.3% without four-phonon scattering. Four-phonon collisions make 36% of the scattering of those that carry the heat.", "Half of the heat is carried by phonons below 213 cm⁻¹, and nine tenths below 667, in a spectrum that reaches 1278 and whose widest gap runs from 792 to 988. Half is carried by free paths of over 0.57 nm, in modes that hold 6.4% of the heat capacity. Half is carried by phonons that are faster than 2.2 km/s, and half by those that live longer than 0.27 ps. These medians follow whichever modes still carry the heat, so more scattering can raise them.", "By frequency, in steps of 100 cm⁻¹ from zero, the shares of the heat are 32, 13, 25, 7, 4, 4, 7 and 4%, with 5% above 800. By branch, counted from the lowest at each wavevector, the first 6 carry 7, 5, 2, 0, 6 and 1%, and the other 186 together 80%.", "These are the 8 modes with the largest shares of the heat on this mesh of 75 wavevectors, each with its number of equivalent wavevectors, its frequency, speed and lifetime, and their joint share: branch 5 at q = (0, 0, 1/3), ×2, 41 cm⁻¹, 5.5 km/s, 3.3 ps, 5.6%; branch 1 at q = (1/5, 0, 1/3), ×8, 38 cm⁻¹, 3.0 km/s, 1.7 ps, 3.7%; branch 12 at q = (1/5, 0, 0), ×4, 71 cm⁻¹, 4.7 km/s, 0.72 ps, 2.4%; branch 2 at q = (1/5, 0, 0), ×4, 39 cm⁻¹, 3.7 km/s, 0.96 ps, 1.9%; branch 2 at q = (0, 0, 1/3), ×2, 18 cm⁻¹, 2.4 km/s, 5.0 ps, 1.6%; branch 1 at q = (0, 0, 1/3), ×2, 18 cm⁻¹, 2.4 km/s, 5.0 ps, 1.6%; branch 53 at q = (2/5, 1/5, 1/3), ×16, 227 cm⁻¹, 4.0 km/s, 0.25 ps, 1.3%; branch 54 at q = (2/5, 1/5, 1/3), ×16, 227 cm⁻¹, 3.9 km/s, 0.23 ps, 1.1%. The modes nearest Γ also stand for the longer waves that the mesh misses, so their shares, and those of the lowest frequencies, depend on the mesh. The four-phonon rates are sampled at random, so the lifetime and share of a mode that is scattered mostly that way can be far off.", "It would be 29% higher without four-phonon scattering, the same with one isotope of each element, and the same by relaxation times. Tunnelling between modes gives 75% of it, or 1.0 W/(m K), which is left out of the shares of the heat above. In grains of 100 nm, whose walls scatter every phonon, it is 1.38 W/(m K), or 99% as much. That includes 1.0 W/(m K) of tunnelling, which was calculated again with the walls' scattering added to the modes' widths. Of the heat in those grains, tunnelling aside, half is carried below 223 cm⁻¹ and nine tenths below 678, and the lowest three branches carry 13%. With tunnelling, the conductivity within such a grain is 1.58 W/(m K) along a, 1.58 along b and 0.97 along c. Tunnelling isn't calculated again for the mean values without four-phonon scattering and with one isotope of each element, but is held at 1.0 W/(m K).", "By the fitted force constants, the lowest optical mode at Γ is 38 cm⁻¹, moving the atoms mostly perpendicular to c, with 48% of its kinetic energy on O (18% on O2 and 16% on O3), 29% on Si and 14% on Sr; and the lowest mode of the waves that double the cell, at Z, is 26 cm⁻¹, moving the atoms mostly perpendicular to c, with 41% of its kinetic energy on O (16% on O2 and 15% on O3), 28% on Si, 19% on Sr and 12% on Cr. Under 40 cm⁻¹ the fit can be off by tens of cm⁻¹, and can hide a weak instability. A mode can be low because its atoms are heavy, so these shares needn't show which atom is held most loosely.", "At 600 K its phonons are strongly damped. Heat then also shifts their frequencies, which is left out, and can change the value by a third or more. The widths and the four-phonon share may be too high, and the conductivity too low, since the crystal has stiff bonds, with phonons up to 1278 cm⁻¹, and where such bonds swing, as in a molecular ion, this method can overstate four-phonon scattering.", "A separate calculation of its harmonic spectrum, by frozen waves, found no imaginary mode at its own wavevectors.", "The remaining notes are on the crystal's structure and ground state.", "The lowest calculated mixture of competing phases rests on the fitted energy of Cr, with which that metal's compounds are usually off by 0.1 eV for each of its atoms, and seldom by over 0.3. Alloys and other metal-rich compounds of Cr are left out in r²SCAN+U, and one of them might lower the mixture.", "The magnetic order is undecided, since the lowest states are too close to rank with confidence.", "The gap depends on the order: in r²SCAN+U and on the same k-points, another state, with a net moment of 2.0 μB per formula unit, has a gap that is 0.13 eV narrower."]}, "run_times": {"this_property": ["Drawing of randomly displaced supercells: 5 s on 4 vCPUs (Intel Xeon).", "r²SCAN+U single point, 26 runs (spin-polarised): from 39 s (192 atoms, 2 k-points) to 4.5 min (320 atoms, 3 k-points) on 16 vCPUs (AMD EPYC), summing to 43 min.", "PBEsol+U single point, 3 runs (64 atoms, spin-polarised): from 21 s (18 k-points) to 44 s (75 k-points) on 16 vCPUs (AMD EPYC), summing to 89 s.", "PBEsol+U search for the lowest filling of the orbitals (64 atoms, 4 k-points, spin-polarised, light settings): 32 s on 4 vCPUs (AMD EPYC).", "PBEsol+U relaxation (64 atoms, 18 k-points, spin-polarised, 6 steps): 44 s on 16 vCPUs (AMD EPYC).", "PBEsol+U single point with band energies, 2 runs (64 atoms, 75 k-points, spin-polarised): 45 s (bands at 3 k-points) and 53 s (bands at 15 k-points) on 16 vCPUs (AMD EPYC).", "PBEsol+U DFPT permittivity and Born charges with their ground state (64 atoms, 18 k-points, further k-points of its own for the field's response, spin-polarised): 2.1 min on 16 vCPUs (AMD EPYC).", "phono3py and FourPhonon, phonon Boltzmann transport with three-phonon scattering and randomly sampled four-phonon processes, after a fit of force constants to given forces (64 atoms, 75 three-phonon q-points): 8.6 min on 16 vCPUs (Intel Xeon).", "Together these used 15 vCPU-hours."]}}